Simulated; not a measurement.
{"formula": "BaSrPtGe", "space_group": "R3m", "property": "relaxed structure and formation energy", "method": {"name": "r²SCAN+rVV10", "program": "our DFT code", "known_error": "On layered crystals in our tests, it missed measured formation enthalpies by 0.08 eV per atom and volumes by 1.9% on average. Its competing phases and elements may have used any of our builds. Put on one zero, their energies agreed within 0.13 meV per atom in nine of ten, but about one magnetic run in fifty ended in another state."}, "notes": ["A learned potential took the relaxation's first steps, and DFT finished it. No distortion of lower symmetry was looked for, except any that an order of spins or orbitals brings, so the crystal may be unstable against one.", "The values with spin–orbit coupling rest on a further run, with no atom moved. All the others leave it out. In our tests on six compounds, our DFT code and VASP differed by 0.01 eV per atom on average in the coupling's effect on the formation energy.", "The hull is built from a list of measured and predicted phases of these elements, in the same method. Most of those were relaxed by a learned potential and then loosely by DFT, which in a few left the potential's cell as it was.", "In our tests the cohesive energies of 22 transition metals missed by 0.4 eV per atom on average, and a compound carries its elements' errors in proportion.", "The states at the Fermi level are averaged over about 0.1 eV.", "Our list of phases has no other structure of this formula, so none was compared."], "structure": {"cell": {"a": 4.424, "c": 25.242}, "sites": [["Ba", "3a", 0, 0, 0], ["Sr", "3a", 0, 0, 0.1616], ["Pt", "3a", 0, 0, 0.7507], ["Ge", "3a", 0, 0, 0.4182]], "relaxed_in": "r²SCAN+rVV10", "before_relaxation": {"source": "a calculated one from the Alexandria database", "space_group": "R3m", "cell": {"a": 4.493, "c": 25.146}, "sites": [["Ba", "3a", 0, 0, 0], ["Sr", "3a", 0, 0, 0.1617], ["Pt", "3a", 0, 0, 0.752], ["Ge", "3a", 0, 0, 0.418]]}}, "values": {"formation_energy_eV_per_atom": -0.749, "energy_above_hull_meV_per_atom": 101, "cohesive_energy_eV_per_atom": 4.34, "band_gap_eV": 0.0, "states_at_fermi_level_per_eV_per_atom": 0.46, "unenhanced_sommerfeld_coefficient_mJ_per_K2_per_mol_of_atoms": 1.08, "density_g_per_cm3": 5.74, "volume_Å3_per_atom": 35.65, "magnetic_order": "none", "formation_energy_with_spin_orbit_eV_per_atom": -0.734, "band_gap_with_spin_orbit_eV": 0.0, "dimensions_of_bonding": 2, "is_polar": true, "nearest_neighbours_Å": {"Pt–Ge": 2.55, "Sr–Ge": 3.21, "Ba–Pt": 3.32}, "neighbours": {"Ba": "3 Pt at 3.32 Å and 3 Ge at 3.33 Å", "Sr": "3 Ge at 3.21 Å and 3 Pt at 3.22 Å", "Pt": "3 Ge at 2.55 Å, 3 Sr at 3.22 Å and 3 Ba at 3.32 Å", "Ge": "3 Pt at 2.55 Å, 3 Sr at 3.21 Å and 3 Ba at 3.33 Å"}, "lowest_mixture_of_other_formulas": [{"formula": "BaPtGe", "space_group": "P2_13", "share_of_atoms": 0.45, "formation_energy_eV_per_atom": -1.009, "structure_is_from": "the Materials Project"}, {"formula": "BaSrGe", "space_group": "Pnma", "share_of_atoms": 0.3, "formation_energy_eV_per_atom": -0.68, "structure_is_by_analogy": true}, {"formula": "Sr3Pt2", "space_group": "R-3", "share_of_atoms": 0.25, "formation_energy_eV_per_atom": -0.769, "structure_is_from": "the Materials Project"}], "energy_above_that_mixture_meV_per_atom": 101}, "notes_on_the_results": {"notes": ["The strongest bonds, judged by their lengths, form layers, and the shortest contact between those is Ba–Sr at 5.03 Å.", "The formation energy is relative to bcc Ba, fcc Sr (ferromagnetic in r²SCAN+rVV10, unlike the real metal; the moments lower that metal by about 8 meV per Sr atom), fcc Pt and diamond Ge.", "No moments survive from a start with parallel spins. The first, coarse run had moments, which died in the relaxation."]}, "run_times": {"relaxation_and_ground_state": ["The learned potential PET-MAD, first guess at the structure, which DFT may not use (4 atoms): 15 s on 4 vCPUs (AMD EPYC).", "Our DFT code, r²SCAN+rVV10 single point, 3 runs (4 atoms): from 10 s (256 k-points, light settings) to 16 s (256 k-points, spin-polarised, light settings) on 4 vCPUs (AMD EPYC), summing to 37 s.", "Our DFT code, r²SCAN+rVV10 relaxation, 2 runs (4 atoms): 19 s (338 k-points, spin-polarised, 6 steps) and 21 s (1,728 k-points, 5 steps) on 16 vCPUs (AMD EPYC).", "Our DFT code, r²SCAN+rVV10 single point with band energies (4 atoms, 392 k-points, bands at 180 k-points): 27 s on 4 vCPUs (AMD EPYC).", "Our DFT code, r²SCAN+rVV10 single point with density of states (4 atoms, 1,323 k-points): 13 s on 16 vCPUs (AMD EPYC).", "Our DFT code, r²SCAN+rVV10+SOC single point with density of states (4 atoms, 1,323 k-points): 34 s on 16 vCPUs (AMD EPYC).", "Together these used 28 vCPU-minutes."]}}